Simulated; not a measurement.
{"molecule": "CoO(OH)", "what": "How hydroxooxocobalt ionises, takes up an electron and breaks into ions, in the gas", "formula": "HCoO2", "ligands": {"OH": "hydroxo"}, "about": "Each species is calculated as one molecule in vacuum, in its lowest form found. Molecules are chosen to fill series, and some have never been made.", "series": ["The ions of MO(OH), in the gas", "The ions of Co(O)X, in the gas", "The ions of CoO(OH)ₙ, in the gas", "Ions by the loss of O from MO(OH), in the gas", "Ions by the loss of O from Co(O)X, in the gas", "Ions by the loss of O from CoO(OH)ₙ, in the gas", "Ions by the loss of OH from MO(OH), in the gas", "Ions by the loss of X from Co(O)X, in the gas"], "method": {"program": "PySCF 2.15.1, with density fitting. Our own code converges most of its orbitals, by direct minimisation, moves the atoms, and does some of its sums in a faster order.", "structures": "Relaxed in ωB97X-D3(BJ) and def2-TZVP (def2-SVP on C and H past 12 atoms), with core potentials beyond Kr, and with diffuse s and p functions for an anion. Differences of its forces gave the harmonic vibrations. Hirshfeld's charges and spins rest on spherical, spin-restricted Hartree–Fock atoms in their ground configurations, with fractional fillings.", "search": "A neutral's shapes, conformers and spins were searched with the learned potential OrbMol-v2, and then with DFT. Each ion was relaxed in its likely spins, first in def2-SVP, from the neutral's structure, from forms that the potential proposed and, with up to 8 atoms, from stretched and bent ones. It's the lowest form that any start reached, even if its bonds changed. Other isomers weren't searched for, and may lie lower.", "energies": "Differences of single points on those structures, with all electrons and scalar relativity (X2C), in x2c-TZVPPall with diffuse s, p and d functions (on H, x2c-TZVPall with a diffuse s). Each electronic state is the lowest found in ωB97X-D3(BJ), and the other methods start from it. Open shells are unrestricted, and so is a singlet where that was found to lower it. The main method is ωB97M-V, whose VV10 term is added after convergence, and B2GP-PLYP is a double hybrid. Each species has the spin that is lowest in ωB97M-V, unless all three other functionals put another lower. PBE0, and r²SCAN more so, tend to spread a hole or an extra electron too widely, which makes such ions too stable. An anion counts only if it holds its electron, in ωB97M-V and at its own structure, since the energy of one that doesn't depends on the basis.", "CCSD(T)": "On BHandHLYP's determinant of the same state, in x2c-QZVPPall with diffuse s to f functions (on H, x2c-TZVPPall with diffuse s and p). The empty orbitals are cut to the natural ones with fillings over about 10⁻⁴, and MP2 adds the rest. The valence is correlated, with the outer core of groups 1 to 12 and the filled d shell of groups 13 and 14. It isn't extrapolated to a complete basis.", "shared_terms": "Every method's value includes the same spin–orbit shift, from two-component X2C with Boettger's screening, in a split-valence basis, with 30% exact and 70% non-collinear Slater exchange, whose spin part is scaled where a transition metal's spin would otherwise change. In tests that scaling itself lowered a state by up to 0.14 eV (2% of an ionisation energy), and which states had it isn't recorded. The shift can also miss much of a degenerate level's lowering, which matters most in small radicals of heavy metals. Adiabatic values and thresholds are for 0 K, with the same unscaled zero-point energies. Vertical ones have none. An affinity is positive where the anion lies below the neutral.", "neutrals_whose_search_was_refined_in_PBE0-D3(BJ)_in_dft": ["OH"]}, "checks_against_measurements": ["On 24 measured vertical ionisation energies of transition metals' compounds (d⁰ and d¹⁰ halides and oxides, metallocenes and two carbonyls), ωB97M-V is off by a mean of 0.22 eV (2.3%), which passes the limit of 5% that was set beforehand, as do its trends. It had no case like this one, so this counts as unchecked.", "On 23 measured adiabatic ionisation energies of transition metals' compounds (small oxides, carbonyls, Cp compounds and three monofluorides), ωB97M-V is off by a mean of 0.22 eV (2.9%), which passes the limit of 5% that was set beforehand, as do its trends. It had no case like this one, so this counts as unchecked.", "On 36 measured adiabatic electron affinities of transition metals' compounds (mostly oxides and carbonyls, with only two halides), ωB97M-V is off by a mean of 0.20 eV (9.8%), which passes the limit of 12% that was set beforehand, as do its trends. It had no case like this one, so this counts as unchecked.", "On 14 measured vertical detachment energies (two thirds of them of metal halides' closed-shell anions), ωB97M-V is off by a mean of 0.13 eV (2.7%), but that is too few to judge. It gave no value for 1 more. Its mean signed error is -2.0%, and its largest is 0.22 eV. Its differences between related molecules are 17% off, and 5 of the 5 that are clearly not zero have the right sign. The other methods' mean errors are PBE0-D3(BJ) 11.1% on 14, r²SCAN-D4 15.0% on 14, B2GP-PLYP-D3(BJ) 5.4% on 14, CCSD(T) 1.2% on 14.", "On 16 measured thresholds of dissociative ionisation (of halomethanes, three hydrides and three carbonyls), ωB97M-V is off by a mean of 0.25 eV (2.1%), which passes the limit of 3% that was set beforehand, as do its trends. It had no case like this one, so this counts as unchecked.", "Vertical affinities and the other thresholds have no check of their own."], "check_of_the_search": "120 of these molecules, of up to 25 atoms, were drawn at random and calculated again from other starts, with twice the search. Of 63 main-group ones, 59 kept their ionisation energies and adiabatic affinity within 0.05 eV (about 0.5% of an ionisation energy), and in 1 a value changed by over 0.2 eV or only one search found the ion. Of 57 with a transition metal, 54 kept their ionisation energies and adiabatic affinity within 0.05 eV (about 0.5% of an ionisation energy), and in none a value changed by over 0.2 eV or only one search found the ion.", "check_in_a_second_code": "Psi4 1.11 repeated ωB97M-V's single points for 56 small molecules drawn at random, from its own first guess and with no search for the electronic state. Of 99 adiabatic ionisation energies and affinities, 88 agree within 0.02 eV (about 0.2% of an ionisation energy, or 1% of an affinity), and 9 differ by over 0.1 eV. In 8 of those Psi4's total energies are the higher, as they would be if it stopped in a higher state. The median difference is 0.3 meV. ", "doubts": ["Some of these results are doubtful; see the notes after them."], "ionisation": {"vertical_ionisation_energy": {"eV": {"ωB97M-V": 10.7, "PBE0-D3(BJ)": 10.57, "r²SCAN-D4": 10.32, "B2GP-PLYP-D3(BJ)": 11.58, "CCSD(T)": 10.88}, "agreement": "They agree on its sign, and span 1.26 eV (12% of ωB97M-V's).", "of_which_eV": {"spin–orbit": -0.06}}, "adiabatic_ionisation_energy": {"eV": {"ωB97M-V": 10.45, "PBE0-D3(BJ)": 10.34, "r²SCAN-D4": 10.29, "B2GP-PLYP-D3(BJ)": 10.96, "CCSD(T)": 10.68}, "agreement": "They agree on its sign, and span 0.67 eV (6% of ωB97M-V's).", "of_which_eV": {"zero-point": -0.01, "spin–orbit": 0.01}}, "the_ion's_relaxation_from_the_neutral's_structure_in_ωB97M-V_eV": -0.32, "the_orbital_that_is_emptied_in_ωB97M-V": {"percent_on": {"O 2p": 79, "Co 3d": 20}, "rms_radius_Å": 1.3, "without_that_electron_it_is_a": "quartet"}}, "attachment": {"vertical_electron_affinity": {"eV": {"ωB97M-V": 2.41, "PBE0-D3(BJ)": 2.17, "r²SCAN-D4": 2.12, "B2GP-PLYP-D3(BJ)": 2.1, "CCSD(T)": 2.31}, "agreement": "They agree on its sign, and span 0.31 eV (13% of ωB97M-V's).", "of_which_eV": {"spin–orbit": 0.0}}, "adiabatic_electron_affinity": {"eV": {"ωB97M-V": 2.48, "PBE0-D3(BJ)": 2.22, "r²SCAN-D4": 2.17, "B2GP-PLYP-D3(BJ)": 2.14, "CCSD(T)": 2.36}, "agreement": "They agree on its sign, and span 0.34 eV (14% of ωB97M-V's).", "of_which_eV": {"zero-point": 0.0, "spin–orbit": 0.0}}, "anion's_vertical_detachment_energy": {"eV": {"ωB97M-V": 2.58, "PBE0-D3(BJ)": 2.33, "r²SCAN-D4": 2.28, "B2GP-PLYP-D3(BJ)": 2.94, "CCSD(T)": 2.6}, "agreement": "They agree on its sign, and span 0.66 eV (26% of ωB97M-V's).", "of_which_eV": {"spin–orbit": 0.0}}, "the_ion's_relaxation_from_the_neutral's_structure_in_ωB97M-V_eV": -0.07, "the_extra_electron's_orbital_in_the_relaxed_anion_in_ωB97M-V": {"percent_on": {"Co 3d": 52, "Co 4s": 39, "O 2p": 8}, "rms_radius_Å": 1.3, "without_that_electron_it_is_a": "quintet"}}, "breaking": {"a_threshold_is": "The least energy that an electron has to bring, for two parts at rest in their lowest forms. An ion can appear later than that, since no barrier or rate of breaking is calculated, and attachment happens only at the molecule's resonances, which aren't calculated either. A negative threshold means that the step gives out energy. To break a bond into neutrals or an ion pair, an electron usually has to excite the molecule first, which can take several eV more than the energy given. Only the breaks that are listed were calculated, and another, such as one within a ligand or the loss of H2 or HX, may need less.", "breaks": [{"parts": [{"species": "Co(OH)", "name": "hydroxocobalt", "spins": {"Co(OH)": "triplet", "Co(OH)⁺": "quartet", "Co(OH)⁻": "quartet"}, "in_ωB97M-V_eV": {"adiabatic ionisation energy": 8.04, "adiabatic electron affinity": 1.09}}, {"species": "O", "name": "oxygen atom", "spins": {"O": "triplet", "O⁺": "quartet", "O⁻": "doublet"}, "in_ωB97M-V_eV": {"adiabatic ionisation energy": 13.79, "adiabatic electron affinity": 1.47}}], "thresholds": [{"bond dissociation energy at 0 K": "CoO(OH) → Co(OH) + O", "eV": {"ωB97M-V": 4.11, "PBE0-D3(BJ)": 4.37, "r²SCAN-D4": 4.95, "B2GP-PLYP-D3(BJ)": 4.78, "CCSD(T)": 4.69}, "agreement": "They agree on its sign, and span 0.84 eV (20% of ωB97M-V's).", "of_which_eV": {"zero-point": -0.06, "spin–orbit": -0.08}}, {"dissociative ionisation": "e⁻ + CoO(OH) → Co(OH)⁺ + O + 2 e⁻", "eV": {"ωB97M-V": 12.15, "PBE0-D3(BJ)": 12.31, "r²SCAN-D4": 13.01, "B2GP-PLYP-D3(BJ)": 12.6, "CCSD(T)": 12.64}, "agreement": "They agree on its sign, and span 0.86 eV (7% of ωB97M-V's).", "of_which_eV": {"zero-point": -0.06, "spin–orbit": 0.0}, "dissociation_energy_of_CoO(OH)⁺_into_these_in_ωB97M-V_eV": 1.71}, {"dissociative ionisation": "e⁻ + CoO(OH) → Co(OH) + O⁺ + 2 e⁻", "eV": {"ωB97M-V": 17.9, "PBE0-D3(BJ)": 18.2, "r²SCAN-D4": 18.64, "B2GP-PLYP-D3(BJ)": 18.43, "CCSD(T)": 18.19}, "agreement": "They agree on its sign, and span 0.74 eV (4% of ωB97M-V's).", "of_which_eV": {"zero-point": -0.06, "spin–orbit": -0.08}, "dissociation_energy_of_CoO(OH)⁺_into_these_in_ωB97M-V_eV": 7.45}, {"dissociative attachment": "e⁻ + CoO(OH) → Co(OH)⁻ + O", "eV": {"ωB97M-V": 3.03, "PBE0-D3(BJ)": 3.21, "r²SCAN-D4": 3.75, "B2GP-PLYP-D3(BJ)": 3.52, "CCSD(T)": 3.43}, "agreement": "They agree on its sign, and span 0.72 eV (24% of ωB97M-V's).", "of_which_eV": {"zero-point": -0.08, "spin–orbit": 0.0}, "dissociation_energy_of_CoO(OH)⁻_into_these_in_ωB97M-V_eV": 5.51}, {"dissociative attachment": "e⁻ + CoO(OH) → Co(OH) + O⁻", "eV": {"ωB97M-V": 2.64, "PBE0-D3(BJ)": 3.0, "r²SCAN-D4": 3.46, "B2GP-PLYP-D3(BJ)": 3.41, "CCSD(T)": 3.3}, "agreement": "They agree on its sign, and span 0.82 eV (31% of ωB97M-V's).", "of_which_eV": {"zero-point": -0.06, "spin–orbit": -0.08}, "dissociation_energy_of_CoO(OH)⁻_into_these_in_ωB97M-V_eV": 5.12}, {"ion pair": "e⁻ + CoO(OH) → Co(OH)⁺ + O⁻ + e⁻", "eV": {"ωB97M-V": 10.68, "PBE0-D3(BJ)": 10.94, "r²SCAN-D4": 11.52, "B2GP-PLYP-D3(BJ)": 11.22, "CCSD(T)": 11.24}, "agreement": "They agree on its sign, and span 0.84 eV (8% of ωB97M-V's).", "of_which_eV": {"zero-point": -0.06, "spin–orbit": 0.0}}]}, {"parts": [{"species": "CoO", "name": "cobalt monoxide", "spins": {"CoO": "quartet", "CoO⁺": "quintet", "CoO⁻": "quintet"}, "in_ωB97M-V_eV": {"adiabatic ionisation energy": 8.7, "adiabatic electron affinity": 1.51}}, {"species": "OH", "name": "hydroxyl radical", "spins": {"OH": "doublet", "OH⁺": "triplet", "OH⁻": "singlet"}, "in_ωB97M-V_eV": {"adiabatic ionisation energy": 12.98, "adiabatic electron affinity": 1.7}}], "thresholds": [{"bond dissociation energy at 0 K": "CoO(OH) → CoO + OH", "eV": {"ωB97M-V": 3.81, "PBE0-D3(BJ)": 3.92, "r²SCAN-D4": 4.03, "B2GP-PLYP-D3(BJ)": 4.57, "CCSD(T)": 3.97}, "agreement": "They agree on its sign, and span 0.76 eV (20% of ωB97M-V's).", "of_which_eV": {"zero-point": -0.1, "spin–orbit": 0.0}}, {"dissociative ionisation": "e⁻ + CoO(OH) → CoO⁺ + OH + 2 e⁻", "eV": {"ωB97M-V": 12.5, "PBE0-D3(BJ)": 12.51, "r²SCAN-D4": 12.69, "B2GP-PLYP-D3(BJ)": 12.65, "CCSD(T)": 12.66}, "agreement": "They agree on its sign, and span 0.19 eV (2% of ωB97M-V's).", "of_which_eV": {"zero-point": -0.11, "spin–orbit": 0.0}, "dissociation_energy_of_CoO(OH)⁺_into_these_in_ωB97M-V_eV": 2.06}, {"dissociative ionisation": "e⁻ + CoO(OH) → CoO + OH⁺ + 2 e⁻", "eV": {"ωB97M-V": 16.78, "PBE0-D3(BJ)": 16.88, "r²SCAN-D4": 17.03, "B2GP-PLYP-D3(BJ)": 17.5, "CCSD(T)": 16.9}, "agreement": "They agree on its sign, and span 0.72 eV (4% of ωB97M-V's).", "of_which_eV": {"zero-point": -0.14, "spin–orbit": 0.0}, "dissociation_energy_of_CoO(OH)⁺_into_these_in_ωB97M-V_eV": 6.34}, {"dissociative attachment": "e⁻ + CoO(OH) → CoO⁻ + OH", "eV": {"ωB97M-V": 2.29, "PBE0-D3(BJ)": 2.36, "r²SCAN-D4": 2.46, "B2GP-PLYP-D3(BJ)": 2.62, "CCSD(T)": 2.41}, "agreement": "They agree on its sign, and span 0.33 eV (14% of ωB97M-V's).", "of_which_eV": {"zero-point": -0.1, "spin–orbit": 0.0}, "dissociation_energy_of_CoO(OH)⁻_into_these_in_ωB97M-V_eV": 4.77}, {"dissociative attachment": "e⁻ + CoO(OH) → CoO + OH⁻", "eV": {"ωB97M-V": 2.1, "PBE0-D3(BJ)": 2.34, "r²SCAN-D4": 2.42, "B2GP-PLYP-D3(BJ)": 2.83, "CCSD(T)": 2.19}, "agreement": "They agree on its sign, and span 0.73 eV (35% of ωB97M-V's).", "of_which_eV": {"zero-point": -0.09, "spin–orbit": 0.0}, "dissociation_energy_of_CoO(OH)⁻_into_these_in_ωB97M-V_eV": 4.58}, {"ion pair": "e⁻ + CoO(OH) → CoO⁺ + OH⁻ + e⁻", "eV": {"ωB97M-V": 10.8, "PBE0-D3(BJ)": 10.93, "r²SCAN-D4": 11.08, "B2GP-PLYP-D3(BJ)": 10.91, "CCSD(T)": 10.88}, "agreement": "They agree on its sign, and span 0.28 eV (3% of ωB97M-V's).", "of_which_eV": {"zero-point": -0.11, "spin–orbit": 0.0}}]}], "notes": ["In ωB97M-V the lowest dissociative ionisation here is e⁻ + CoO(OH) → Co(OH)⁺ + O + 2 e⁻, at 12.15 eV. Another is lower in r²SCAN-D4.", "In ωB97M-V the lowest dissociative attachment here is e⁻ + CoO(OH) → CoO + OH⁻, at 2.10 eV. Another is lower in B2GP-PLYP-D3(BJ)."]}, "structures": [{"species": "CoO(OH)", "spin": "quintet", "⟨S²⟩_in_ωB97M-V": 6.02, "spins_relaxed": ["singlet", "triplet", "quintet"], "electronic_energies_of_other_low_spins_over_this_one_eV": {"triplet": {"ωB97M-V": 0.35, "PBE0-D3(BJ)": 0.57, "r²SCAN-D4": 0.82, "B2GP-PLYP-D3(BJ)": 0.92, "note": "This is a mixture of spins (⟨S²⟩ is 2.85 in ωB97M-V), so the pure triplet's gap may differ much."}}, "starts_relaxed": {"by the learned potential": 58, "by DFT": 15}, "in_ωB97X-D3(BJ)": {"parts": [{"part": "Co", "count": 1, "Hirshfeld_charge_e": 0.61, "Hirshfeld_spin": 2.94}, {"part": "O", "count": 1, "distances_Å": {"Co–O": 1.622}, "Hirshfeld_charge_e": -0.35, "Hirshfeld_spin": 0.92}, {"part": "OH", "count": 1, "distances_Å": {"Co–O": 1.778}, "Hirshfeld_charge_e": -0.27, "Hirshfeld_spin": 0.15}], "angles_degrees": {"O–Co–O": [178]}, "zero_point_energy_eV": 0.387, "harmonic_wavenumbers_cm⁻¹": "89 136 504 689 872 3957", "atoms_Å": "Co 0.000 0.000 0.000; O -0.475 0.864 -1.288; O 0.504 -0.991 1.388; H 1.115 -0.783 2.094"}}, {"species": "CoO(OH)⁺", "spin": "quartet", "⟨S²⟩_in_ωB97M-V": 4.56, "spins_relaxed": ["doublet", "quartet", "sextet"], "electronic_energies_of_other_low_spins_over_this_one_eV": {"sextet": {"ωB97M-V": 0.13, "PBE0-D3(BJ)": 0.13, "r²SCAN-D4": 0.07, "B2GP-PLYP-D3(BJ)": 0.03}, "doublet": {"ωB97M-V": 0.39, "PBE0-D3(BJ)": 0.45, "r²SCAN-D4": 0.56, "B2GP-PLYP-D3(BJ)": 0.54, "note": "This is a mixture of spins (⟨S²⟩ is 2.56 in ωB97M-V), so the pure doublet's gap may differ much."}}, "starts_relaxed": {"by the learned potential": 54, "by DFT": 16}, "in_ωB97X-D3(BJ)": {"parts": [{"part": "Co", "count": 1, "Hirshfeld_charge_e": 0.97, "Hirshfeld_spin": 2.94}, {"part": "O", "count": 1, "distances_Å": {"Co–O": 1.693}, "Hirshfeld_charge_e": -0.06, "Hirshfeld_spin": -0.49}, {"part": "OH", "count": 1, "distances_Å": {"Co–O": 1.677}, "Hirshfeld_charge_e": 0.08, "Hirshfeld_spin": 0.55}], "angles_degrees": {"O–Co–O": [179]}, "zero_point_energy_eV": 0.382, "harmonic_wavenumbers_cm⁻¹": "18 84 189 492 692 864 3815", "atoms_Å": "Co 0.000 0.000 0.000; O -0.505 0.901 -1.342; O 0.504 -0.862 1.347; H 0.803 -1.337 2.136"}}, {"species": "CoO(OH)⁻", "spin": "quartet", "⟨S²⟩_in_ωB97M-V": 3.79, "spins_relaxed": ["doublet", "quartet", "sextet"], "starts_relaxed": {"by the learned potential": 40, "by DFT": 8}, "in_ωB97X-D3(BJ)": {"parts": [{"part": "Co", "count": 1, "Hirshfeld_charge_e": 0.02, "Hirshfeld_spin": 2.43}, {"part": "O", "count": 1, "distances_Å": {"Co–O": 1.66}, "Hirshfeld_charge_e": -0.61, "Hirshfeld_spin": 0.5}, {"part": "OH", "count": 1, "distances_Å": {"Co–O": 1.849}, "Hirshfeld_charge_e": -0.4, "Hirshfeld_spin": 0.07}], "angles_degrees": {"O–Co–O": [179]}, "zero_point_energy_eV": 0.386, "harmonic_wavenumbers_cm⁻¹": "145 160 545 564 894 3911", "atoms_Å": "Co 0.000 0.000 0.000; O -0.452 0.936 -1.294; O 0.488 -1.061 1.434; H 1.139 -0.674 2.022"}}], "notes_on_the_results": {"doubts": ["ωB97M-V is 0.66 eV from CCSD(T) for e⁻ + CoO(OH) → Co(OH) + O⁻ (and over 0.35 eV for 4 more thresholds), so the main value is unsure.", "CCSD(T) is unsure, since its triples move it by 0.68 eV for e⁻ + CoO(OH) → Co(OH)⁺ + O + 2 e⁻ (and over 0.6 eV for 1 more threshold).", "The double hybrid lies 0.88 eV outside the other functionals' range for the vertical ionisation energy. Either side may be wrong, as where one determinant describes a species badly.", "The sextet of CoO(OH)⁺ lies too close to its quartet to be sure of its spin.", "In ωB97M-V, CoO(OH)⁺ is a mixture of spins (⟨S²⟩ is 4.56, against 3.75 for a pure quartet), and no energy is corrected for that.", "In ωB97M-V, Co(OH) is a mixture of spins (⟨S²⟩ is 2.29, against 2.00 for a pure triplet), and no energy is corrected for that.", "In the reference determinant of B2GP-PLYP-D3(BJ), CoO is a mixture of spins (⟨S²⟩ is 4.24, against 3.75 for a pure quartet), which makes B2GP-PLYP-D3(BJ) less sure.", "The triplet of CoO⁻ lies too close to its quintet to be sure of its spin.", "In ωB97M-V, CoO(OH)⁺ at the neutral's structure is a mixture of spins (⟨S²⟩ is 4.53, against 3.75 for a pure quartet), and no energy is corrected for that."]}, "run_times": ["search over shapes, conformers and spins, with the learned potential OrbMol-v2, 3 runs (2 to 4 atoms): 11 to 22 s each on 4 vCPUs (AMD EPYC).", "ωB97X-D3(BJ) relaxations of a neutral species, with its vibrations, and its single points in four functionals and with spin–orbit coupling, and its ions at that structure, its Hartree–Fock orbitals and its dipole in small fields, in PySCF, 5 runs (1 to 4 atoms): 21 to 534 s each on 4 vCPUs (AMD EPYC).", "CCSD(T) in a quadruple-zeta basis, in PySCF, 12 runs (2 to 4 atoms): 39 to 340 s each on 8 vCPUs (AMD EPYC).", "search over the ions' shapes, conformers and spins, with the learned potential OrbMol-v2, 2 runs (3 to 4 atoms): 22 to 25 s each on 4 vCPUs (AMD EPYC).", "ωB97X-D3(BJ) relaxations of a cation, with its vibrations, and its single points in four functionals and with spin–orbit coupling, in PySCF, 5 runs (1 to 4 atoms): 7 to 1,037 s each on 4 vCPUs (AMD EPYC).", "ωB97X-D3(BJ) relaxations of an anion, with its vibrations, and its single points in four functionals and with spin–orbit coupling, in PySCF, 5 runs (1 to 4 atoms): 10 to 474 s each on 4 vCPUs (AMD EPYC).", "CCSD(T) in a quadruple-zeta basis, in PySCF, 6 runs (1 to 2 atoms): 5 to 10 s each on 4 vCPUs (AMD EPYC)."]}